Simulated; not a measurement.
{"material": "amorphous Si₄₆Ge₂₉Al₁₃B₁₂ oxide", "nominal_atomic_percent": {"Al": 4.52, "B": 4.17, "Ge": 10.09, "O": 65.22, "Si": 16.0}, "how_its_cells_were_made": "The learned potential PET-MAD-S 1.6 cooled 6 melts of about 100 atoms (starting temperature 3900 to 4500 K) at 110 to 120 K/ps, with its pressure corrected to DFT's, to 45% of their starting temperature, and then to 300 K in a few ps. VASP, in r²SCAN+rVV10 without spin, then relaxed each glass's atoms and volume at 0 K. Springs kept the hot anions from pairing. So fast a quench leaves more disorder than a real glass has, and the composition may really crystallise or unmix.", "cell": "Number 1 of 6. One cell's values scatter about the glass's.", "atoms_in_the_cell": {"Al": 4, "B": 4, "Ge": 10, "O": 64, "Si": 16}, "structure": {"method": "A learned potential's quench, last relaxed in r²SCAN+rVV10 by our DFT code.", "cubic_cell_side_angstrom": 11.127, "positions_angstrom": {"Al": [[11.05, 3.41, 5.99], [8.48, 7.95, 1.61], [6.78, 1.3, 4.88], [3.3, 6.99, 2.91]], "B": [[3.78, 5.87, 5.59], [6.2, 9.07, 9.06], [6.13, 0.02, 10.41], [10.38, 3.41, 2.21]], "Ge": [[2.1, 8.18, 5.63], [2.53, 1.05, 7.59], [3.08, 4.96, 10.88], [7.25, 6.7, 10.27], [10.47, 9.06, 10.54], [8.26, 9.44, 4.63], [2.41, 8.09, 10.58], [7.59, 3.35, 2.65], [6.29, 0.77, 1.73], [0.27, 7.5, 1.99]], "O": [[9.08, 9.07, 0.36], [3.43, 10.86, 8.36], [5.04, 5.54, 5.28], [9.28, 3.52, 3.06], [7.15, 8.12, 9.25], [0.92, 0.87, 8.2], [1.74, 4.02, 0.29], [3.84, 10.6, 4.1], [3.06, 4.98, 9.15], [7.52, 2.62, 5.7], [3.65, 8.59, 2.46], [0.47, 0.31, 3.35], [8.1, 8.9, 3.01], [0.51, 2.07, 5.21], [7.08, 0.45, 0.2], [6.31, 4.01, 3.58], [4.45, 4.41, 0.63], [7.22, 6.36, 3.92], [9.97, 9.89, 4.88], [9.88, 6.8, 1.71], [3.21, 11.1, 1.63], [3.1, 6.88, 4.81], [3.43, 9.43, 10.89], [7.31, 1.57, 3.0], [2.65, 1.86, 3.7], [3.11, 5.3, 6.62], [7.13, 3.73, 1.01], [7.16, 7.09, 0.81], [0.58, 4.94, 5.71], [5.07, 1.6, 4.9], [2.73, 0.66, 5.96], [4.97, 8.7, 8.58], [0.08, 2.33, 10.2], [5.17, 2.09, 1.48], [0.84, 8.31, 0.31], [10.14, 6.04, 7.58], [4.72, 6.03, 2.79], [8.75, 5.94, 9.86], [7.81, 5.27, 6.19], [5.08, 3.98, 7.76], [10.59, 7.81, 9.33], [6.5, 10.38, 9.36], [2.34, 8.33, 8.85], [11.03, 9.09, 2.57], [5.79, 2.95, 10.06], [5.65, 10.39, 2.25], [10.95, 10.68, 10.15], [7.86, 8.09, 5.75], [7.56, 3.65, 8.23], [3.05, 6.67, 0.18], [7.3, 10.8, 5.08], [10.29, 3.88, 0.94], [2.15, 0.76, 10.54], [1.48, 9.35, 4.57], [9.77, 6.53, 5.0], [0.01, 5.09, 9.83], [1.61, 6.63, 2.59], [0.76, 7.48, 6.43], [3.34, 8.88, 6.57], [0.4, 2.84, 2.67], [2.74, 2.8, 7.71], [9.66, 3.4, 6.89], [4.82, 0.38, 10.64], [6.1, 5.51, 9.67]], "Si": [[5.62, 3.31, 0.5], [8.15, 6.56, 5.26], [0.12, 9.96, 3.9], [6.19, 4.06, 8.93], [10.88, 6.24, 6.16], [3.53, 9.25, 8.13], [3.37, 11.03, 0.03], [4.07, 10.1, 2.61], [10.15, 6.23, 9.17], [8.11, 3.72, 6.7], [0.23, 3.83, 10.84], [5.82, 5.54, 3.83], [3.51, 4.23, 7.8], [0.69, 0.88, 9.81], [3.64, 0.97, 4.66], [1.02, 1.77, 3.73]]}}, "density": {"method": "The volume that VASP's r²SCAN+rVV10 gave after the learned potential's quench.", "known_error": "It was 4% from the measured density (root mean square) in 45 oxide glasses and dense films.", "g_per_cm3": 2.83}, "thermal_conductivity": {"method": "Calculated by the harmonic theory of Allen and Feldman, in r²SCAN+rVV10 without spin, by our plane-wave PAW DFT code. That relaxed the cell's atoms again at its volume, to 0.003 eV/Å, and found its force constants by perturbation theory, at 500 eV and Γ. They were interpolated to 4×4×4 wavevectors, with the long-ranged forces of the Born charges. A mode's diffusivity sums its couplings to the others by the heat flux, and we gave that sum's delta function a Gaussian's standard deviation of 1.5 meV, which is four spacings of the lower half of the modes. The modes have Bose–Einstein statistics, and the structure is frozen at every temperature. Anharmonicity, the long free paths of sound waves, any electrons' heat and a film's interfaces are left out.", "known_error": "It usually reads low, and it failed its check on films. For about 55 bulk oxide glasses at room temperature, it gave a median 0.8 of the measured value, and 0.65 to 1.1 for eight in ten. About a quarter of those were measured as diffusivities, which we multiplied by our own heat capacities. For 19 oxide and nitride films the median was 0.8 too, but that range was 0.5 to 1.6, and it predicted the changes between one laboratory's films no better than assuming none. In–Zn and In–Ga–Zn oxides read 0.45 to 0.75, and no oxide of Hf or Zr could be checked. Other temperatures are nearly unchecked, and the cold values can be much lower still, as Si₃N₄'s was at 100 K.", "at_300_k_w_per_m_k": 0.701, "along_x_y_and_z_at_300_k_w_per_m_k": [0.702, 0.782, 0.62], "by_temperature_w_per_m_k": {"100 K": 0.395, "150 K": 0.521, "200 K": 0.603, "250 K": 0.659, "300 K": 0.701, "400 K": 0.759, "500 K": 0.796, "600 K": 0.82}}, "dielectric_response": {"method": "Perturbation theory in r²SCAN+rVV10 by our DFT code, on a shifted 2×2×2 mesh, with the ions' part from the harmonic modes at Γ. One soft mode can dominate that part in a cell.", "known_error": "These weren't themselves checked against measurements. In 356 oxide cells both constants were a median 2% above those of a method in VASP, whose static constant erred by about 25% against measured oxides. That one was 1.6 to 1.8 times too high for five of nine films with much La or Zr, and only 0.4 to 0.6 of the four highest measured constants, those of Nb₂O₅, SrTa₂O₆, LaLuO₃ and a bismuth borate.", "electronic_dielectric_constant": 2.41, "static_dielectric_constant": 5.04, "mean_born_charges_e": {"Al": 2.7, "B": 2.3, "Ge": 3.19, "O": -1.63, "Si": 3.29}}, "run_times": ["r²SCAN+rVV10 relaxation, perturbation theory with a field and Allen–Feldman sums in our DFT code (98 atoms): 413 s on 16 vCPUs (AMD EPYC)."]}